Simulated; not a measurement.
{"formula": "Ba2GdPaO6", "space_group": "C2/m", "property": "electric field gradients and quadrupole couplings", "method": {"name": "r²SCAN", "program": "dft", "known_error": "In our tests on 74 crystals, none a known magnet or with a U, 83 quadrupole couplings lay typically 10% from the measured ones, but small ones can be far off, and in four salts with nearly degenerate d orbitals Fe's Mössbauer splittings were mostly 1.6 to 3 times too large."}, "notes": ["The gradients are for atoms at rest. Vzz is the tensor's principal value of largest size. A coupling is the size of eQVzz/h, for the isotope's tabulated quadrupole moment Q (Stone, IAEA, INDC(NDS)-0833, 2021). A site's number counts its element's sites in the structure's order.", "Spin–orbit coupling is left out, which can move the gradients at and beside Gd and Pa. In our tests it moved some heavy elements' by next to nothing, and Bi's in Bi₂Se₃ by over half.", "The gradient at Gd is less sure than the known error says: in our tests on three metals, Gd's was 0.4 to 1.6 times the measured one.", "The gradients are those of the magnetic state, whose order, uneven filling of the orbitals or slight distortion can give a site a gradient or an asymmetry that the structure's symmetry forbids. Where it makes a site's atoms differ, the largest is given. An NQR line leaves out the hyperfine field of that order, which would split it.", "The remaining notes are on the crystal's structure and ground state.", "Few compounds of Pa have been made, so a missing competing phase is likelier than usual.", "The gap in r²SCAN is typically 20 to 30% too narrow, by our tests.", "With spin–orbit coupling a gap in r²SCAN is usually too narrow, so it needn't be nearer the real one than the gap without.", "r²SCAN can choose the wrong magnetic order, or give one to a crystal that really has none."], "caution": "The crystal's structure or ground state is in some doubt; see the notes after the results.", "values": {"sites": {"Ba": {"Vzz_1e21_V_per_m2": -8.05, "asymmetry": 0.6, "isotope": "137Ba", "quadrupole_coupling_size_MHz": 45.9, "highest_NQR_line_MHz": 24.3}, "Gd": {"Vzz_1e21_V_per_m2": -4.49, "asymmetry": 0.35, "isotope": "155Gd", "quadrupole_coupling_size_MHz": 138, "highest_NQR_line_MHz": 70.3}, "Pa": {"Vzz_1e21_V_per_m2": null}, "O1": {"Vzz_1e21_V_per_m2": 1.53, "asymmetry": 0.75, "Vzz_axis": "along b", "isotope": "17O", "quadrupole_coupling_size_MHz": 0.95, "highest_NQR_line_MHz": 0.262}, "O2": {"Vzz_1e21_V_per_m2": -1.73, "asymmetry": 0.33, "Vzz_axis": "towards a neighbouring Pa", "isotope": "17O", "quadrupole_coupling_size_MHz": 1.07, "highest_NQR_line_MHz": 0.316}}}, "structure": {"cell": {"a": 10.756, "b": 6.213, "c": 6.263, "beta": 125.56}, "sites": [["Ba", "4i", 0.25, 0, 0.7404], ["Gd", "2a", 0, 0, 0], ["Pa", "2d", 0, 0.5, 0.5], ["O", "4i", 0.2576, 0, 0.1749], ["O", "8j", 0.0462, 0.256, 0.3033]], "relaxed_in": "r²SCAN", "starting_structure": "a guess, made by putting other elements into another crystal's structure, and relaxing or resizing it with learned potentials"}, "ground_state": {"method": "r²SCAN", "program": "dft", "energy_above_hull_meV_per_atom": 0, "magnetic_order": "ferromagnetic", "kind_of_order_is_decided_in_this_method": false}, "notes_on_the_results": {"notes": ["In 10²¹ V/m², Vzz comes out as −13.3 (asymmetry 0.70) at Pa. That isn't given as a value, since the f shell may be partly filled, and this calculation can't be relied on for which of its orbitals are filled.", "By Löwdin's projections, O1's p orbital along the axis of Vzz holds 1.63 electrons, and the two across it 1.63 each on average; O2's p orbital along the axis of Vzz holds 1.62 electrons, and the two across it 1.64 each on average. These counts move charge from anions to cations, so they compare only between sites with like neighbours, and to about 0.03 electron. In our tests an imbalance of under 0.2 electron followed the gradient poorly.", "The remaining notes are on the crystal's structure and ground state.", "Learned potentials relaxed some other structures of this formula and put them higher, and DFT didn't calculate them, so one may still be lower.", "The magnetic order is undecided, since the lowest states are too close to rank with confidence.", "The gap depends on the order: in r²SCAN and on the same k-points, another state, with opposed spins and no net moment, has a gap that is 0.07 eV wider."]}, "run_times": {"this_property": ["r²SCAN single point with electric field gradients (10 atoms, 6×6×6 k-mesh, spin-polarised): 31 s on 16 vCPUs (Intel Xeon).", "r²SCAN single point (10 atoms, 6×6×6 k-mesh, spin-polarised): 16 s on 16 vCPUs (AMD EPYC).", "Together these used 13 vCPU-minutes."]}}